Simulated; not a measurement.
{"formula": "Sc2CH2", "space_group": "P-3m1", "property": "electric field gradients and quadrupole couplings", "method": {"name": "r²SCAN", "program": "dft", "known_error": "In our tests on 74 crystals, 83 quadrupole couplings of various elements lay typically 10% from the measured ones, and within 25% four times in five, though small ones can be far off."}, "notes": ["The gradients are for atoms at rest. Vzz is the tensor's principal value of largest size. A coupling is the size of eQVzz/h, for the isotope's tabulated quadrupole moment Q (Stone, IAEA, INDC(NDS)-0833, 2021).", "Our tests had no ²H. Where water or a CH₃, NH₃ or NH₄ group turns, a measured coupling is an average, and can be far smaller."], "caution": "Some of these results are doubtful; see the notes after them.", "structure": {"cell": {"a": 3.364, "c": 5.497}, "sites": [["Sc", "2d", "1/3", "2/3", 0.2249], ["C", "1a", 0, 0, 0], ["H", "2d", "1/3", "2/3", 0.611]], "relaxed_in": "r²SCAN", "starting_structure": "a calculated one, made by putting other elements into a structure from the Materials Project or the Crystallography Open Database and relaxing it with the learned potential PET-OMat"}, "values": {"sites": {"Sc": {"Vzz_1e21_V_per_m2": 0.66, "asymmetry": 0.0, "Vzz_axis": "along c (towards a neighbouring H)", "isotope": "45Sc", "quadrupole_coupling_size_MHz": 3.51, "highest_NQR_line_MHz": 0.752}, "C": {"Vzz_1e21_V_per_m2": 0.65, "asymmetry": 0.0}, "H": {"Vzz_1e21_V_per_m2": 0.07, "asymmetry": 0.0, "isotope": "2H", "quadrupole_coupling_size_MHz": 0.0048, "highest_NQR_line_MHz": 0.0036}}}, "ground_state": {"method": "r²SCAN", "program": "dft", "energy_above_hull_meV_per_atom": 0, "magnetic_order": "none"}, "notes_on_the_results": {"notes": ["At C and H, a coarser mesh of k-points may change the gradient by up to a quarter, or by 0.04 × 10²¹ V/m² where it is small."]}, "run_times": {"this_property": ["r²SCAN single point with electric field gradients (5 atoms, 8,640 k-points): 8 s on 16 vCPUs (Intel Xeon).", "r²SCAN single point with electric field gradients (5 atoms, 3,600 k-points): 11 s on 4 vCPUs (Intel Xeon).", "Together these used 2.9 vCPU-minutes."]}}